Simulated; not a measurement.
{"formula": "Pb2CoPuO8", "space_group": "P2/m", "property": "relaxed structure and formation energy", "method": {"name": "r²SCAN", "program": "dft", "known_error": "On compounds of Pa to Cm in our tests, with or without rVV10, it missed over 50 measured formation enthalpies by 0.07 to 0.08 eV per atom and 147 volumes by 2.2% on average."}, "notes": ["A learned potential took the relaxation's first steps, and DFT finished it. No distortion of lower symmetry was looked for, except any that an order of spins or orbitals brings, so the crystal may be unstable against one.", "The values with spin–orbit coupling rest on a further run, with no atom moved and the spins started along c. All the others leave it out. With Pa to Cm we haven't tested the coupling's effect on the formation energy against measurement, and it can differ much between functionals and between programs.", "The hull is built from a list of measured and predicted phases of these elements, in the same method. Most of those were relaxed by a learned potential and then loosely by DFT, which in a few left the potential's cell as it was.", "In our tests the cohesive energies of 22 transition metals missed by 0.4 eV per atom on average, and a compound carries its elements' errors in proportion.", "In our tests the cohesive energies of Th to Cm missed by up to 1 eV per atom.", "Without spin–orbit coupling, which lowers free atoms of Tl, Pb, Bi and Po, the cohesive energy is too high.", "The density takes Pu's mass number as 244.", "A label such as O1 counts that element's sites, in the structure's order.", "Our list of phases has no other structure of this formula, so none was compared.", "A partly filled 5f shell has several states in r²SCAN, and a calculation can end in one that is up to 0.1 eV per atom above the lowest, with another gap and another ranking of the magnetic orders. An order of the 5f electrons can distort a crystal far more here than it really does: in our tests it strained a cubic one by 3.5%.", "The moments on plutonium are the spins alone, without the orbital moment, which opposes the spin and is usually as large or larger. The real moments on plutonium, and their order, may be quite different, or they may vanish.", "Plutonium has no stable isotope, so this crystal is radioactive.", "Its gap is called direct or indirect in the zone of the magnetic cell, which is twice as large as the crystal's primitive cell and folds its bands. r²SCAN puts the filled 5f levels of plutonium too high and the empty ones too low, so the real gap may be much wider than r²SCAN's, as it was by 1.5 to 2 eV in our tests of three dioxides.", "With spin–orbit coupling a gap in r²SCAN is usually too narrow, so it needn't be nearer the real one than the gap without.", "r²SCAN can choose the wrong magnetic order, or give one to a crystal that really has none."], "values": {"formation_energy_eV_per_atom": -1.532, "energy_above_hull_meV_per_atom": 126, "cohesive_energy_eV_per_atom": 4.56, "band_gap_eV": 0.71, "gap_is_direct": true, "least_direct_gap_eV": 0.71, "density_g_per_cm3": 9.06, "volume_Å3_per_atom": 12.92, "magnetic_order": "antiferromagnetic", "kind_of_order_is_decided_in_this_method": true, "net_moment_μB_per_formula_unit": 0.0, "formation_energy_with_spin_orbit_eV_per_atom": -1.518, "band_gap_with_spin_orbit_eV": 0.61, "dimensions_of_bonding": 3, "is_polar": false, "nearest_neighbours_Å": {"Co–O": 1.94, "Pu–O": 2.12, "Pb–O": 2.14}, "neighbours": {"Pb": "6 O (2 at 2.14, 2 at 2.15 and 2 at 2.22 Å) [PbO₆ octahedron, angles 76 to 97°]", "Co": "6 O (4 at 1.94 and 2 at 1.98 Å) [CoO₆ octahedron, angles 79 to 101°]", "Pu": "6 O (4 at 2.12 and 2 at 2.16 Å) [PuO₆ octahedron, angles 72 to 108°]", "O1": "1 Co at 1.98 Å and 2 Pb at 2.14 Å", "O2": "2 Pb at 2.15 Å and 1 Pu at 2.16 Å", "O3": "1 Co at 1.94 Å, 1 Pu at 2.12 Å and 1 Pb at 2.22 Å"}, "shortest_distances_of_other_pairs_Å": {"Pb–Pb": 3.06, "Co–Pu": 3.22, "Pb–Co": 3.78, "Pb–Pu": 3.85}, "lowest_mixture_of_other_formulas": [{"formula": "PbO2", "space_group": "P4_2/mnm", "share_of_atoms": 0.5, "formation_energy_eV_per_atom": -0.964}, {"formula": "PuO2", "space_group": "Fm-3m", "share_of_atoms": 0.25, "formation_energy_eV_per_atom": -3.581, "structure_is_from": "the Materials Project"}, {"formula": "CoO2", "space_group": "Pnnm", "share_of_atoms": 0.25, "formation_energy_eV_per_atom": -1.12, "structure_is_from": "our own calculations"}], "energy_above_that_mixture_meV_per_atom": 126}, "structure": {"cell": {"a": 4.863, "b": 6.437, "c": 4.952, "beta": 90.41}, "sites": [["Pb", "2i", 0, 0.2373, 0], ["Co", "1g", 0.5, 0, 0.5], ["Pu", "1h", 0.5, 0.5, 0.5], ["O", "2m", 0.2272, 0, 0.7959], ["O", "2n", 0.2051, 0.5, 0.8254], ["O", "4o", 0.3096, 0.2324, 0.3317]], "relaxed_in": "r²SCAN", "before_relaxation": {"source": "a calculated one from the Alexandria database", "space_group": "Cmmm", "cell": {"a": 7.115, "b": 7.207, "c": 6.556}, "sites": [["Pb", "4k", 0, 0, 0.2424], ["Co", "2b", 0.5, 0, 0], ["Pu", "2c", 0.5, 0, 0.5], ["O", "4g", 0.2085, 0, 0], ["O", "4h", 0.1962, 0, 0.5], ["O", "8n", 0, 0.3171, 0.265]]}}, "notes_on_the_results": {"notes": ["The crystal's relaxation began in space group Cmmm with 12 atoms in the primitive cell, and didn't keep that symmetry.", "Through its 6 O, Pb shares edges with 2 Pb, and corners with 4 Co and 4 Pu. Through its 6 O, Co shares edges with 2 Pu, and corners with 8 Pb. Through its 6 O, Pu shares edges with 2 Co, and corners with 8 Pb.", "The formation energy is relative to fcc Pb, ferromagnetic fcc Co (lower in r²SCAN than its usual form), distorted δ-Pu (not its usual form, antiferromagnetic in r²SCAN, unlike the real metal) and O₂ molecules.", "Spin–orbit coupling changes the gap by at most a third, and on average narrows the direct gaps by under a third of the least one, so the bands are taken not to be inverted by it."]}, "run_times": {"relaxation_and_ground_state": ["The learned potential PET-OMat, first guess at the structure, which DFT may not use (12 atoms): 13 s on 4 vCPUs (AMD EPYC).", "r²SCAN single point, 20 runs: from 18 s (12 atoms, 108 k-points, light settings) to 2.0 min (12 atoms, 256 k-points, spin-polarised) on 4 vCPUs (Intel Xeon), summing to 20 min.", "r²SCAN single point, 35 runs (spin-polarised): from 10 s (24 atoms, 72 k-points, light settings) to 19 min (48 atoms, 32 k-points, light settings) on 16 vCPUs, summing to 63 min.", "r²SCAN relaxation, 8 runs (spin-polarised): from 58 s (12 atoms, 108 k-points, 6 steps) to 4.5 min (48 atoms, 36 k-points, 6 steps) on 16 vCPUs, summing to 18 min.", "r²SCAN single point with band energies, 4 runs (24 atoms, spin-polarised): from 63 s (36 k-points, bands at 11 k-points) to 2.5 min (120 k-points, bands at 32 k-points) on 16 vCPUs (Intel Xeon), summing to 7.3 min.", "r²SCAN+SOC single point with band energies, 2 runs (24 atoms, 36 k-points): 5.3 min (bands at 11 k-points) and 15 min (with a search for the band edges over many further k-points) on 16 vCPUs (Intel Xeon).", "Together these used 30 vCPU-hours."]}}